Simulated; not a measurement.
{"formula": "Cu2GaAlTe4", "space_group": "I-4", "property": "electric field gradients and quadrupole couplings", "method": {"name": "r²SCAN+rVV10", "program": "dft", "known_error": "In our tests on 74 crystals, 83 quadrupole couplings of various elements lay typically 10% from the measured ones, and within 25% four times in five, though small ones can be far off."}, "notes": ["The gradients are for atoms at rest. Vzz is the tensor's principal value of largest size. A coupling is the size of eQVzz/h, for the isotope's tabulated quadrupole moment Q (Stone, IAEA, INDC(NDS)-0833, 2021). A site's number counts its element's sites in the structure's order.", "Spin–orbit coupling is left out, which can move the gradients at and beside Te. In our tests it moved some heavy elements' by next to nothing, and Bi's in Bi₂Se₃ by over half.", "The remaining notes are on the crystal's structure and ground state.", "r²SCAN+rVV10 puts Cu's and Ag's filled d levels too high, so such a compound's gap is typically 0.6 to 1.1 eV too narrow, and can close.", "With spin–orbit coupling a gap in r²SCAN+rVV10 is usually too narrow, so it needn't be nearer the real one than the gap without."], "caution": "Some of these results are doubtful; see the notes after them.", "structure": {"cell": {"a": 6.009, "c": 11.951}, "sites": [["Cu", "2a", 0, 0, 0], ["Cu", "2c", 0, 0.5, 0.25], ["Ga", "2b", 0, 0, 0.5], ["Al", "2d", 0, 0.5, 0.75], ["Te", "8g", 0.2395, 0.2497, 0.1253]], "relaxed_in": "r²SCAN+rVV10", "starting_structure": "a calculated one from the Open Quantum Materials Database"}, "values": {"sites": {"Cu1": {"Vzz_1e21_V_per_m2": 0.42, "asymmetry": 0.0, "Vzz_axis": "along c", "isotope": "63Cu", "quadrupole_coupling_size_MHz": 2.24, "highest_NQR_line_MHz": 1.12}, "Cu2": {"Vzz_1e21_V_per_m2": 0.27, "asymmetry": 0.0, "Vzz_axis": "along c", "isotope": "63Cu", "quadrupole_coupling_size_MHz": 1.43, "highest_NQR_line_MHz": 0.715}, "Ga": {"Vzz_1e21_V_per_m2": -0.088, "asymmetry": 0.0, "isotope": "69Ga", "quadrupole_coupling_size_MHz": 0.366, "highest_NQR_line_MHz": 0.183}, "Al": {"Vzz_1e21_V_per_m2": 0.019, "asymmetry": 0.0, "isotope": "27Al", "quadrupole_coupling_size_MHz": 0.067, "highest_NQR_line_MHz": 0.02}, "Te": {"Vzz_1e21_V_per_m2": -22.8, "asymmetry": 0.92}}}, "ground_state": {"method": "r²SCAN+rVV10", "program": "dft", "energy_above_hull_meV_per_atom": 1, "magnetic_order": "none"}, "notes_on_the_results": {"notes": ["By Löwdin's projections, Cu1's d orbitals hold 9.85 electrons, and dxy + dx²−y² − (dxz + dyz)/2 − dz² is +0.01, with z along the axis of Vzz; Cu2's d orbitals hold 9.85 electrons, and dxy + dx²−y² − (dxz + dyz)/2 − dz² is 0.00, with z along the axis of Vzz. These counts move charge from anions to cations, so they compare only between sites with like neighbours, and to about 0.03 electron. A positive imbalance makes Vzz more positive, but uneven p orbitals, which aren't counted, often outweigh it.", "Where the asymmetry is near 1, Vzz's sign and axis say little."]}, "run_times": {"this_property": ["r²SCAN+rVV10 single point with electric field gradients (8 atoms, 200 k-points): 46 s on 4 vCPUs (Intel Xeon).", "r²SCAN+rVV10 single point (8 atoms, 200 k-points): 18 s on 4 vCPUs (AMD EPYC).", "Together these used 4.3 vCPU-minutes."]}}